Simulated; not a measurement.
{"formula": "CaPd4GaSn2", "space_group": "R-3m", "property": "plasma frequency and Fermi velocity", "method": {"name": "r²SCAN", "program": "The DFT code and BoltzTraP2 26.3.1", "known_error": "In our tests on 28 metals, its plasma frequencies missed the measured ones by 13% in the median and were mostly too high, most of all in the magnets Fe and FeSn, at 1.7 and 2.6 times the measured."}, "notes": ["BoltzTraP2 interpolated the bands from 1008 irreducible k-points. The sums over the Fermi surface are at 300 K, without spin–orbit coupling. The plasma frequency is Drude's, unscreened. All electrons are taken to have one mean free path λ, which isn't calculated. Correlations that make electrons heavier are left out."], "structure": {"cell": {"a": 4.511, "c": 25.833}, "sites": [["Ca", "3a", 0, 0, 0], ["Pd", "6c", 0, 0, 0.1387], ["Pd", "6c", 0, 0, 0.4047], ["Ga", "3b", 0, 0, 0.5], ["Sn", "6c", 0, 0, 0.2482]], "relaxed_in": "r²SCAN", "starting_structure": "a calculated one from the Alexandria database"}, "values": {"plasma_frequency_eV": 5.9, "rms_fermi_velocity_1e5_m_per_s": 8.23, "resistivity_times_mean_free_path_1e-16_ohm_m2": 11.9, "lowest_plasma_frequency_eV": 4.52, "highest_plasma_frequency_eV": 6.48, "resistivity_times_mean_free_path_along_best_axis_1e-16_ohm_m2": 10.0, "resistivity_times_mean_free_path_along_worst_axis_1e-16_ohm_m2": 18.7}, "ground_state": {"method": "r²SCAN", "program": "dft", "energy_above_hull_meV_per_atom": 85, "magnetic_order": "none"}, "notes_on_the_results": {"notes": ["The plasma frequency is 6.48 eV in the ab plane and 4.52 along c, with a root mean square of 5.90. On their own k-mesh, these sums have 0.37 states per eV and atom at the Fermi level.", "The resistivity times λ is 10.0 × 10⁻¹⁶ Ω m² in the ab plane and 18.7 along c, with a harmonic mean of 11.9."]}, "run_times": {"this_property": ["r²SCAN single point with band energies (8 atoms, 392 k-points, bands at 58 k-points): 14 s on 4 vCPUs (AMD EPYC).", "r²SCAN single point with band energies, 6 runs (8 atoms, 392 k-points): from 11 s (bands at 144 k-points) to 24 s (bands at 320 k-points) on 16 vCPUs, summing to 94 s.", "BoltzTraP2, band interpolation and Boltzmann transport, 4 runs (8 atoms, 6 bands): from 11 s (144 irreducible k-points) to 19 s (1,008 irreducible k-points) on 4 vCPUs (AMD EPYC), summing to 57 s.", "Together these used 30 vCPU-minutes."]}}